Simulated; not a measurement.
{"material": "amorphous SiO₂/largely crystalline HfO₂ with an oxide layer of 75% Pb and 25% Th", "family": "dipole layers between amorphous silica and largely crystalline hafnia", "design": {"dopant": "Pb", "codopant": "Th", "share": 25}, "added_cations_1e14_per_cm2": {"Pb": 5.44, "Th": 1.81}, "method": "Learned potentials made this structure. NEP89 quenched the two films, and PET-MAD relaxed them, and then, with every mass set to 25 u, melted the middle of the stack at 5000 K, held it at 3200 K for 4.5 ps, cooled it to 1400 K in 9 ps and then to 100 K, and relaxed it. r²SCAN at 500 eV (PAW, Γ point, dipole correction) then relaxed it for up to 12 steps, towards 0.12 eV/Å. Atoms tagged 0 stayed where the potentials put them, and those tagged 2 moved as one body. The undoped stacks' and crystalline oxides' values were calculated beforehand in the DFT code, with the same PAW files. A threshold shift is the vacuum step of a blank, which is the same stack with a layer of HfO₂, less this stack's.", "check_against_measurements": "This method missed its check: for six elements, differences between mean shifts were 0.32 V off, where 0.25 was allowed and predicting no change gives 0.44. That supports a large change's direction, and not its size. The other quantities are unchecked. No measured shift was compared for Pb. No measured shift was compared for Th.", "limits": "There is no silicon channel, gate metal or fixed charge, and the layer was put at the interface by hand. The potentials have no explicit long-range electrostatics. PET-MAD's energies favour large dipoles more than r²SCAN's do, so it probably exaggerates differences between layers. The slab's free faces can set its gap. The melt's height is fixed by an assumed volume for each oxide, which the added thickness mostly repeats.", "note": "This is one small glass. Its step scatters from glass to glass by 0.6 to 1.2 V, depending on the layer, so only the mean of many is a prediction. A state's shares are as the DFT code divides it among the atoms, and another division would give other shares.", "zero_of_the_shifts": "The blank only adds HfO₂ to HfO₂, which should shift nothing, yet its vacuum step lies 0.26 ± 0.05 V from that of the stack with no layer, for an unknown cause. So the zero of these shifts is unsure by about that much, and those from the blank were mostly more negative than the measured ones.", "threshold_shift_of_all_cells_V": {"mean": -0.705, "standard_error": 0.078, "cells": 128, "mean_from_the_stack_with_no_layer": -0.44}, "r2SCAN": {"vacuum_step_hafnia_less_silica_eV": -1.692, "slab_gap_eV": 3.739, "highest_filled_state_shares": {"O": 0.91, "Si": 0.01, "Hf": 0.03, "Th": 0.02, "Pb": 0.04}, "lowest_empty_state_shares": {"O": 0.45, "Si": 0.01, "Hf": 0.17, "Th": 0.01, "Pb": 0.36}, "threshold_shift_V": -0.204, "largest_force_left_eV_per_angstrom": 0.085, "dopants": {"Pb": {"effective_coordination_number": 3.49, "oxygen_bond_angstrom": 2.392, "share_of_its_oxygens_on_Si": 0.39, "share_of_its_oxygens_on_Hf": 0.74}, "Th": {"effective_coordination_number": 5.93, "oxygen_bond_angstrom": 2.344, "share_of_its_oxygens_on_Si": 0.3, "share_of_its_oxygens_on_Hf": 0.9}}, "Si_O_Si_bridges": 40, "oxygens_on_one_Si": 16, "O_O_bonds": 0}, "structure_from_the_learned_potentials": {"cell_angstrom": [10.5, 10.5, 30.0], "elements": "O O O O Si Si O Si Si Si Si O O Si O O O O Si O O O Si O O O Si Si O Si Si Si Si O O O O Si O O O Si O Si O O O O Si O O O O O O Si Si O Si O O O O O Si O O O O Si O O Hf O O O O O O O O O O O O O O Hf O Hf O Hf O O Hf O O O O O Hf Hf O Hf O O O O O Hf O Hf Hf Hf O Hf O Hf O Hf O O O O O O Hf Hf Hf O Hf O O O Hf Hf Hf O O O O Hf Hf O Th Pb O O O O Pb Th Pb Pb O O O Pb O O Pb O", "tags": "111001101011111101001001001001000101011101111011100000110100111010100101112111121122211222112212121121212222222112221212121211122212112121121112111111111111111111", "positions_angstrom": [[1.208, 4.24, 11.273], [9.736, 7.962, 11.81], [4.305, 4.137, 13.887], [1.158, 9.436, 7.46], [10.282, 9.322, 8.266], [7.307, 6.388, 12.614], [8.731, 6.442, 16.206], [3.871, 9.848, 6.774], [5.877, 4.275, 13.937], [7.702, 5.45, 6.725], [3.915, 0.186, 9.684], [6.219, 5.88, 13.743], [6.561, 3.496, 12.714], [0.526, 8.082, 10.869], [3.97, 8.542, 13.181], [8.976, 2.438, 12.832], [6.388, 6.367, 6.526], [9.381, 10.038, 13.342], [8.786, 3.986, 9.118], [4.925, 8.612, 6.604], [10.288, 4.485, 9.154], [4.45, 1.598, 9.095], [5.206, 7.167, 7.287], [7.648, 9.56, 11.342], [5.641, 7.363, 8.852], [8.546, 9.056, 5.686], [3.097, 7.477, 12.314], [4.771, 2.083, 7.582], [7.656, 3.997, 5.991], [1.042, 5.11, 9.921], [1.164, 9.407, 5.848], [3.706, 4.853, 8.182], [9.131, 0.048, 6.089], [4.799, 5.017, 9.427], [3.899, 6.18, 7.246], [8.22, 3.597, 10.556], [9.299, 10.493, 7.718], [7.702, 2.764, 11.852], [5.687, 0.05, 12.932], [1.852, 8.364, 11.731], [9.624, 7.906, 7.805], [8.622, 8.932, 12.475], [3.996, 6.962, 11.049], [6.356, 0.029, 11.444], [5.237, 10.032, 10.396], [0.422, 7.996, 5.44], [2.768, 0.472, 10.746], [6.54, 6.381, 11.161], [5.261, 6.432, 10.152], [3.931, 3.467, 7.35], [6.352, 2.299, 7.45], [4.395, 0.877, 6.539], [0.125, 0.099, 5.382], [2.744, 9.601, 5.589], [3.893, 7.512, 18.506], [2.097, 1.446, 14.454], [9.46, 7.758, 6.17], [1.13, 1.68, 13.17], [7.792, 2.586, 6.796], [8.871, 6.288, 5.95], [8.592, 5.451, 12.6], [6.969, 1.493, 11.182], [7.635, 7.875, 13.24], [8.246, 1.367, 5.807], [4.569, 9.869, 13.869], [8.867, 2.793, 8.008], [6.467, 3.876, 15.403], [2.251, 5.004, 8.881], [7.91, 5.144, 8.331], [6.665, 5.515, 19.699], [3.472, 9.816, 8.362], [0.158, 9.314, 9.839], [2.915, 5.109, 14.919], [8.133, 9.59, 21.046], [1.417, 9.457, 24.615], [2.549, 6.282, 13.259], [0.236, 5.769, 20.679], [9.897, 3.91, 18.416], [3.929, 4.559, 16.701], [6.659, 5.959, 24.618], [4.541, 2.949, 19.007], [6.253, 7.118, 19.876], [1.731, 7.706, 22.798], [9.474, 9.462, 24.565], [9.471, 5.966, 24.572], [5.114, 1.253, 16.875], [8.275, 0.631, 15.534], [5.512, 0.709, 24.186], [4.262, 4.216, 22.605], [8.104, 5.962, 23.096], [0.299, 9.875, 20.293], [4.245, 7.911, 20.397], [4.261, 0.709, 22.6], [6.987, 4.211, 22.802], [7.055, 0.566, 16.992], [6.986, 0.71, 22.802], [3.166, 6.16, 20.926], [4.217, 5.969, 24.563], [2.194, 1.077, 18.4], [1.1, 7.443, 18.478], [5.516, 4.21, 24.19], [7.27, 8.838, 19.364], [6.986, 7.711, 22.804], [5.367, 3.285, 17.29], [1.735, 0.709, 22.798], [9.514, 0.71, 22.612], [9.473, 2.46, 24.567], [6.66, 9.461, 24.618], [1.732, 4.213, 22.792], [2.849, 9.458, 23.082], [4.218, 9.462, 24.555], [1.859, 0.721, 20.285], [3.643, 4.198, 20.367], [0.269, 0.708, 24.193], [9.513, 4.213, 22.613], [5.511, 7.71, 24.19], [5.218, 9.447, 15.295], [0.27, 4.209, 24.193], [8.087, 5.329, 20.471], [0.267, 7.708, 24.196], [2.91, 9.447, 20.884], [1.416, 5.955, 24.616], [9.021, 7.785, 19.108], [1.416, 2.462, 24.609], [3.27, 6.876, 15.9], [0.298, 2.095, 20.285], [9.739, 1.244, 14.364], [2.852, 5.96, 23.084], [8.102, 9.461, 23.094], [4.219, 2.461, 24.554], [9.722, 4.09, 20.428], [6.66, 2.46, 24.614], [2.413, 2.869, 15.188], [5.448, 9.585, 19.939], [8.104, 2.46, 23.092], [0.139, 7.66, 20.199], [2.851, 2.462, 23.08], [2.968, 2.345, 21.005], [6.646, 5.031, 18.134], [9.514, 7.707, 22.612], [2.304, 4.52, 18.843], [2.537, 6.238, 17.708], [9.213, 0.739, 20.444], [4.261, 7.709, 22.602], [1.282, 3.006, 17.262], [5.555, 1.283, 20.616], [0.744, 6.682, 10.13], [9.967, 2.941, 15.641], [6.987, 8.993, 17.371], [1.322, 5.103, 16.32], [3.488, 10.107, 16.949], [8.478, 4.355, 16.637], [5.738, 7.326, 15.993], [0.006, 4.662, 13.161], [3.391, 0.472, 14.262], [1.029, 0.735, 15.489], [7.295, 2.52, 17.53], [0.972, 1.658, 10.897], [5.515, 4.774, 20.486], [8.288, 2.476, 20.963], [9.64, 8.233, 16.855], [8.095, 0.295, 18.8]]}, "structure_after_r2SCAN": {"cell_angstrom": [10.5, 10.5, 30.0], "elements": "O O O O Si Si O Si Si Si Si O O Si O O O O Si O O O Si O O O Si Si O Si Si Si Si O O O O Si O O O Si O Si O O O O Si O O O O O O Si Si O Si O O O O O Si O O O O Si O O Hf O O O O O O O O O O O O O O Hf O Hf O Hf O O Hf O O O O O Hf Hf O Hf O O O O O Hf O Hf Hf Hf O Hf O Hf O Hf O O O O O O Hf Hf Hf O Hf O O O Hf Hf Hf O O O O Hf Hf O Th Pb O O O O Pb Th Pb Pb O O O Pb O O Pb O", "tags": "111001101011111101001001001001000101011101111011100000110100111010100101112111121122211222112212121121212222222112221212121211122212112121121112111111111111111111", "positions_angstrom": [[1.191, 4.114, 11.223], [9.728, 7.858, 11.801], [4.057, 4.068, 13.6], [1.158, 9.436, 7.46], [10.282, 9.322, 8.266], [7.233, 6.228, 12.582], [8.221, 6.207, 16.073], [3.871, 9.848, 6.774], [5.628, 4.104, 13.71], [7.702, 5.45, 6.725], [3.917, 0.182, 9.669], [6.084, 5.693, 13.627], [6.371, 3.337, 12.505], [0.533, 8.059, 10.882], [4.011, 8.465, 13.192], [8.828, 2.332, 12.803], [6.388, 6.367, 6.526], [9.25, 9.871, 13.346], [8.786, 3.986, 9.118], [4.925, 8.612, 6.604], [10.268, 4.529, 9.154], [4.45, 1.598, 9.095], [5.206, 7.167, 7.287], [7.584, 9.38, 11.306], [5.641, 7.363, 8.852], [8.546, 9.056, 5.686], [3.078, 7.495, 12.256], [4.771, 2.083, 7.582], [7.656, 3.997, 5.991], [1.054, 5.072, 9.929], [1.164, 9.407, 5.848], [3.706, 4.853, 8.182], [9.131, 0.048, 6.089], [4.795, 5.002, 9.419], [3.899, 6.18, 7.246], [8.212, 3.548, 10.534], [9.299, 10.493, 7.718], [7.615, 2.656, 11.749], [5.653, 0.059, 12.814], [1.856, 8.444, 11.714], [9.624, 7.906, 7.805], [8.551, 8.761, 12.443], [3.998, 6.992, 11.005], [6.356, -0.071, 11.348], [5.225, 9.955, 10.317], [0.422, 7.996, 5.44], [2.788, 0.478, 10.747], [6.538, 6.303, 11.109], [5.25, 6.42, 10.127], [3.931, 3.467, 7.35], [6.352, 2.299, 7.45], [4.395, 0.877, 6.539], [0.125, 0.099, 5.382], [2.744, 9.601, 5.589], [3.512, 7.448, 18.299], [1.98, 1.348, 14.284], [9.46, 7.758, 6.17], [0.97, 1.581, 13.033], [7.792, 2.586, 6.796], [8.871, 6.288, 5.95], [8.497, 5.27, 12.622], [7.035, 1.347, 11.012], [7.589, 7.698, 13.228], [8.246, 1.367, 5.807], [4.551, 9.878, 13.773], [8.867, 2.793, 8.008], [6.124, 3.598, 15.172], [2.251, 5.004, 8.881], [7.91, 5.144, 8.331], [6.281, 5.335, 19.46], [3.472, 9.816, 8.362], [0.139, 9.28, 9.846], [2.706, 5.048, 14.712], [7.738, 9.437, 20.821], [1.014, 9.304, 24.38], [2.442, 6.277, 13.097], [-0.146, 5.609, 20.468], [9.568, 3.777, 18.176], [3.679, 4.541, 16.505], [6.257, 5.806, 24.383], [4.066, 2.796, 18.743], [5.856, 6.934, 19.64], [1.329, 7.554, 22.563], [9.072, 9.309, 24.33], [9.068, 5.814, 24.338], [4.686, 1.091, 16.726], [8.058, 0.594, 15.427], [5.109, 0.557, 23.952], [3.859, 4.064, 22.37], [7.701, 5.81, 22.861], [-0.111, 9.713, 20.07], [3.873, 7.78, 20.177], [3.859, 0.557, 22.365], [6.584, 4.059, 22.567], [6.628, 0.331, 16.682], [6.584, 0.558, 22.567], [2.797, 6.015, 20.697], [3.815, 5.816, 24.328], [1.845, 0.848, 18.196], [0.739, 7.305, 18.252], [5.113, 4.058, 23.955], [6.912, 8.66, 19.158], [6.583, 7.558, 22.57], [4.991, 3.106, 17.067], [1.332, 0.557, 22.563], [9.111, 0.558, 22.377], [9.071, 2.308, 24.332], [6.258, 9.308, 24.383], [1.329, 4.06, 22.558], [2.447, 9.306, 22.847], [3.816, 9.309, 24.32], [1.452, 0.551, 20.076], [3.256, 4.053, 20.143], [-0.134, 0.556, 23.958], [9.11, 4.06, 22.378], [5.108, 7.557, 23.956], [5.275, 9.551, 15.192], [-0.133, 4.057, 23.959], [7.699, 5.153, 20.235], [-0.136, 7.555, 23.961], [2.508, 9.29, 20.665], [1.013, 5.803, 24.381], [8.657, 7.601, 18.926], [1.014, 2.31, 24.374], [2.985, 6.819, 15.694], [-0.109, 1.926, 20.02], [9.589, 1.094, 14.286], [2.449, 5.808, 22.85], [7.699, 9.308, 22.859], [3.816, 2.309, 24.319], [9.339, 3.941, 20.188], [6.258, 2.308, 24.379], [2.276, 2.757, 15.045], [5.082, 9.428, 19.7], [7.701, 2.308, 22.858], [-0.205, 7.503, 19.971], [2.448, 2.309, 22.845], [2.531, 2.209, 20.772], [6.285, 4.828, 17.908], [9.111, 7.555, 22.377], [1.954, 4.448, 18.602], [2.219, 6.162, 17.456], [8.794, 0.582, 20.19], [3.858, 7.556, 22.367], [1.04, 2.921, 17.085], [5.181, 1.143, 20.318], [0.816, 6.643, 10.206], [9.808, 2.803, 15.514], [6.797, 8.761, 17.139], [1.07, 5.0, 16.061], [3.016, 9.944, 16.753], [8.1, 4.077, 16.436], [5.547, 7.221, 15.764], [-0.093, 4.443, 13.111], [3.29, 0.406, 14.065], [0.943, 0.596, 15.338], [6.882, 2.307, 17.318], [0.97, 1.617, 10.747], [5.142, 4.563, 20.241], [7.886, 2.316, 20.73], [9.22, 7.992, 16.627], [7.621, 0.136, 18.585]]}, "run_times": ["melt and quench of 2 cells with the learned potential PET-MAD, 64 runs (162 atoms): 2,107 to 6,017 s each on 4 vCPUs (AMD EPYC, Intel Xeon).", "r²SCAN relaxation, 128 runs (162 atoms): 150 to 1,161 s each on 16 vCPUs (AMD EPYC, Intel Xeon).", "HSE06 single point, 4 runs (162 atoms): 513 to 1,019 s each on 16 vCPUs (AMD EPYC, Intel Xeon)."]}